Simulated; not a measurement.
{"material": "HfRuP", "structure_type": "space group P-62m", "space_group": "P-62m (189)", "method": "Plane-wave PAW DFT, on a perfect, fully ordered crystal. r²SCAN, PBEsol and RPBE each relaxed it at 0 K within its space group, and searched its primitive cell for a lower electronic or magnetic state. Each keeps its own lattice. The main method is r²SCAN, whose lattice and moments any further method takes, with no such search. Spin–orbit coupling is left out unless it's named. The linearised Boltzmann equation was solved with harmonic phonons and their couplings from density-functional perturbation theory. It leaves out thermal expansion, anharmonicity, defects, and scattering by other electrons or by spins. A mean resistivity is that of the mean conductivity. A mean free path is the Fermi surface's ρλ over the resistivity, unless it's weighted by the current.", "lab_check": "This method missed its lab check. At room temperature the main method differed from the measured phonon-limited resistivities of 10 compounds by a factor of 1.6 on average (7 too low). Studies of one compound can differ by 70%. It differed from 16 less certain values, most of which include defects' resistance, by a factor of 1.9 on average (15 too low).", "conventional_cell_by_method": {"r²SCAN": {"a_A": 6.3974, "c_A": 3.7801}, "PBEsol": {"a_A": 6.369, "c_A": 3.7532}, "RPBE": {"a_A": 6.4702, "c_A": 3.8105}}, "primitive_cell_in_r²SCAN": {"vectors_A": [[6.3974, 0.0, 0.0], [-3.1987, 5.5403, 0.0], [0.0, 0.0, 3.7801]], "fractional_sites": [["Hf", 0.4164, 0.0, 0.0], ["Hf", 0.0, 0.4164, 0.0], ["Hf", 0.5836, 0.5836, 0.0], ["Ru", 0.7536, 0.0, 0.5], ["Ru", 0.0, 0.7536, 0.5], ["Ru", 0.2464, 0.2464, 0.5], ["P", 0.0, 0.0, 0.0], ["P", 0.3333, 0.6667, 0.5], ["P", 0.6667, 0.3333, 0.5]]}, "doubts": ["Some of these results are doubtful; see the notes after them."], "by_method": {"PBEsol": {"resistivity_uohm_cm": {"295 K": {"along a": 417.0, "along c": 78.0, "mean": 170.0}, "373 K": {"along a": 498.0, "along c": 96.2, "mean": 208.0}, "673 K": {"along a": 688.0, "along c": 153.0, "mean": 318.0}}, "at_295_K": {"mean_free_path_nm": {"along a": 0.796, "along c": 0.957}, "current_weighted_mean_free_path_nm": {"along a": 0.991, "along c": 1.21}}, "on_the_0_K_Fermi_surface": {"electron_phonon_coupling": 1.48, "transport_coupling": {"along a": 1.63, "along c": 1.43}, "log_mean_phonon_meV": 12.7, "squared_plasma_energy_eV2": {"along a": 4.06, "along c": 20.0}}}, "RPBE": {"resistivity_uohm_cm": {"295 K": {"along a": 662.0, "along c": 115.0, "mean": 256.0}, "373 K": {"along a": 750.0, "along c": 135.0, "mean": 298.0}, "673 K": {"along a": 926.0, "along c": 194.0, "mean": 411.0}}, "at_295_K": {"mean_free_path_nm": {"along a": 0.534, "along c": 0.67}, "current_weighted_mean_free_path_nm": {"along a": 0.67, "along c": 0.903}}, "on_the_0_K_Fermi_surface": {"electron_phonon_coupling": 2.09, "transport_coupling": {"along a": 2.37, "along c": 2.05}, "log_mean_phonon_meV": 8.91, "squared_plasma_energy_eV2": {"along a": 3.64, "along c": 18.9}}}, "r²SCAN": {"resistivity_uohm_cm": {"673 K": {"along a": 1140.0, "along c": 237.0, "mean": 502.0}}}, "r²SCAN with spin–orbit coupling": {"resistivity_uohm_cm": {"673 K": {"along a": 1220.0, "along c": 240.0, "mean": 517.0}}}}, "no_result_at_295_K": {"r²SCAN": "Its harmonic phonons have imaginary modes, of up to 4.7i meV, beside which the resistivity has no converged value. With any such modes left out, the bulk's mean came to 360 µΩ cm at 295 K, which may be far off.", "r²SCAN with spin–orbit coupling": "Its harmonic phonons have imaginary modes, of up to 4.3i meV, beside which the resistivity has no converged value. With any such modes left out, the bulk's mean came to 363 µΩ cm at 295 K, which may be far off."}, "no_result_at_373_K": {"r²SCAN": "Its harmonic phonons have imaginary modes, of up to 3.8i meV, beside which the resistivity has no converged value. With any such modes left out, the bulk's mean came to 472 µΩ cm at 373 K, which may be far off.", "r²SCAN with spin–orbit coupling": "Its harmonic phonons have imaginary modes, of up to 3.4i meV, beside which the resistivity has no converged value. With any such modes left out, the bulk's mean came to 492 µΩ cm at 373 K, which may be far off."}, "mean_resistivity_at_295_K": {"range_across_methods_as_percent_of_their_mean": 40.0, "over_copper's_in_the_same_functional": {"PBEsol": 105.0, "RPBE": 137.0}}, "notes_on_the_results": {"doubts": ["In r²SCAN, PBEsol, RPBE and r²SCAN with spin–orbit coupling the program warned that its phonons hadn't converged with their meshes.", "Its lattice has imaginary harmonic phonons at 295 K in r²SCAN and r²SCAN with spin–orbit coupling, of up to 4.7i meV. Whether the real crystal keeps this structure wasn't calculated.", "By 295 K its mean free path is as short as 0.58 nm, or a few atomic spacings, where the Boltzmann equation is unreliable."]}, "run_times": ["r²SCAN relaxation of the crystal, with a search for lower electronic states, in the DFT code (9 atoms): 320 s on 32 vCPUs (Intel Xeon).", "PBEsol relaxation of the crystal, with a search for lower electronic states, in the DFT code (9 atoms): 88 s on 32 vCPUs (Intel Xeon).", "RPBE relaxation of the crystal, with a search for lower electronic states, in the DFT code (9 atoms): 98 s on 32 vCPUs (AMD EPYC 9755).", "r²SCAN phonons and phonon-limited resistivity, in the DFT code, 2 runs (9 atoms): 2,292 to 2,470 s each on 32 vCPUs (AMD EPYC).", "PBEsol phonons and phonon-limited resistivity, in the DFT code, 2 runs (9 atoms): 1,082 to 1,854 s each on 32 vCPUs (Intel Xeon).", "RPBE phonons and phonon-limited resistivity, in the DFT code, 2 runs (9 atoms): 1,193 to 3,407 s each on 32 vCPUs (AMD EPYC 9755, Intel Xeon).", "r²SCAN with spin–orbit coupling phonons and phonon-limited resistivity, in the DFT code, 2 runs (9 atoms): 18,925 to 19,400 s each on 32 vCPUs (AMD EPYC).", "r²SCAN phonons and phonon-limited resistivity, in the DFT code (9 atoms): 708 s on one H100."]}